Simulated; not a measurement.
{"formula": "LiFe2Br6", "space_group": "C2/c", "property": "band gap", "method": {"name": "HSE06, without phonons or spin–orbit coupling", "program": "dft", "known_error": "In our tests on 44 magnetic insulators of 3d metals, HSE06 missed the measured gap, mostly an edge of absorption, by 0.7 eV on average, and was usually too wide."}, "notes": ["Coordinates of k are in the reciprocal axes of the conventional cell.", "The remaining notes are on the crystal's structure and ground state.", "r²SCAN+U+rVV10 can choose the wrong magnetic order, or give one to a crystal that really has none."], "caution": "The crystal's structure or ground state is in some doubt; see the notes after the results.", "values": {"band_gap_eV": 1.96, "gap_type": "direct", "valence_top_at": "zone-boundary point k = (0.5, 0.5, −0.5)", "conduction_bottom_at": "zone-boundary point k = (0.5, 0.5, −0.5)", "least_direct_gap_eV": 1.96, "sizes_of_the_largest_moments_within_atomic_spheres_μB": {"Fe": 3.77, "Br": 0.16}}, "structure": {"cell": {"a": 9.638, "b": 9.142, "c": 13.19, "beta": 111.12}, "sites": [["Li", "4e", 0, 0.2152, 0.25], ["Fe", "8f", 0.224, 0.1305, 0.916], ["Br", "8f", 0.0638, 0.3376, 0.9155], ["Br", "8f", 0.1117, 0.094, 0.4307], ["Br", "8f", 0.2164, 0.3715, 0.243]], "relaxed_in": "r²SCAN+U+rVV10 (U = 2.5 eV on Fe)", "starting_structure": "a guess, made by putting other elements into another crystal's structure, and relaxing or resizing it with learned potentials"}, "ground_state": {"method": "r²SCAN+U+rVV10", "program": "dft", "energy_above_hull_meV_per_atom": 75, "band_gap_eV": 1.41, "magnetic_order": "antiferromagnetic"}, "notes_on_the_results": {"notes": ["The conduction bands are as low at Γ, to within 0.01 eV.", "The remaining notes are on the crystal's structure and ground state.", "The crystal's relaxation moved far from the starting structure."]}, "run_times": {"this_property": ["HSE06 single point with band energies (18 atoms, 18 k-points, bands at 6 k-points, spin-polarised): 69 s on 16 vCPUs (Intel Xeon)."]}}